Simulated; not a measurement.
{"material": "amorphous Ta₈₇Ti₁₃ oxide", "nominal_atomic_percent": {"O": 70.89, "Ta": 25.33, "Ti": 3.78}, "how_its_cells_were_made": "The learned potential PET-MAD-S 1.6 cooled 6 melts of about 102 atoms (starting temperature 4000 to 4500 K) at 88 to 99 K/ps, with its pressure corrected to DFT's, to 45% of their starting temperature, and then to 300 K in a few ps. VASP, in r²SCAN+rVV10 without spin, then relaxed each glass's atoms and volume at 0 K. Springs kept the hot anions from pairing. So fast a quench leaves more disorder than a real glass has, and the composition may really crystallise or unmix.", "cell": "Number 2 of 6. One cell's values scatter about the glass's.", "atoms_in_the_cell": {"O": 73, "Ta": 26, "Ti": 4}, "structure": {"method": "A learned potential's quench, last relaxed in r²SCAN+rVV10 by our DFT code.", "cubic_cell_side_angstrom": 11.015, "positions_angstrom": {"O": [[1.18, 8.98, 7.85], [10.36, 1.01, 3.77], [7.12, 5.51, 4.61], [2.84, 2.45, 6.61], [1.15, 3.89, 7.82], [2.0, 1.09, 8.52], [0.5, 2.33, 5.66], [3.71, 7.46, 2.12], [6.39, 9.32, 7.91], [1.24, 9.85, 10.2], [9.73, 5.58, 9.45], [0.09, 9.22, 5.35], [9.24, 5.91, 5.71], [8.81, 3.61, 10.56], [8.63, 1.39, 1.66], [2.32, 1.75, 2.32], [10.09, 5.34, 1.06], [5.71, 4.69, 6.46], [3.92, 10.83, 2.44], [1.62, 0.5, 4.46], [5.2, 3.49, 3.95], [3.98, 9.24, 8.58], [0.57, 9.48, 2.09], [5.75, 2.24, 6.71], [0.79, 5.86, 5.96], [7.66, 6.7, 8.36], [8.99, 9.38, 1.18], [5.07, 8.2, 10.76], [6.38, 3.41, 9.39], [4.24, 1.26, 4.8], [7.08, 8.35, 4.35], [4.61, 5.68, 8.77], [3.4, 3.44, 9.28], [7.35, 3.6, 1.59], [10.74, 2.17, 9.31], [10.11, 7.87, 10.35], [9.41, 9.79, 8.63], [10.34, 7.51, 7.45], [7.66, 2.4, 4.0], [7.96, 4.3, 7.65], [3.36, 4.8, 6.1], [10.9, 2.82, 2.01], [9.41, 7.21, 3.14], [1.07, 7.47, 0.76], [2.09, 1.77, 10.93], [4.82, 9.61, 5.19], [7.35, 10.95, 5.19], [9.35, 9.89, 3.7], [5.58, 0.56, 8.77], [4.61, 2.64, 0.51], [7.94, 1.11, 9.9], [7.38, 9.43, 10.14], [3.98, 5.45, 0.37], [3.64, 10.79, 10.46], [6.0, 7.19, 6.45], [8.41, 1.39, 7.52], [6.86, 7.75, 1.65], [2.21, 9.14, 3.87], [10.88, 0.21, 7.32], [0.26, 4.15, 4.21], [5.97, 0.01, 0.35], [0.96, 6.62, 3.42], [8.42, 8.85, 6.62], [6.5, 5.58, 10.67], [9.01, 4.57, 3.19], [1.05, 4.38, 10.64], [2.51, 3.32, 4.34], [9.93, 10.99, 10.73], [1.41, 6.43, 9.16], [7.26, 10.53, 2.5], [5.8, 5.51, 2.36], [2.64, 10.62, 6.61], [2.98, 7.3, 6.82]], "Ta": [[2.44, 10.24, 8.7], [1.9, 7.86, 2.49], [10.24, 5.77, 4.14], [8.11, 8.53, 2.78], [5.23, 6.78, 1.09], [9.65, 0.75, 8.85], [0.99, 2.32, 3.53], [7.93, 4.94, 9.49], [4.75, 4.19, 10.27], [4.46, 6.15, 7.04], [1.5, 2.97, 9.53], [3.52, 10.66, 4.27], [6.72, 1.87, 8.27], [8.37, 0.73, 3.59], [7.88, 10.95, 0.54], [9.27, 3.59, 1.39], [6.83, 4.18, 3.31], [7.42, 5.74, 6.45], [1.17, 7.06, 7.48], [3.54, 1.14, 0.91], [0.07, 6.09, 10.65], [1.48, 4.02, 5.94], [10.81, 9.31, 0.25], [6.61, 9.38, 5.84], [4.42, 3.05, 5.6], [5.39, 9.83, 9.85]], "Ti": [[10.32, 9.28, 7.0], [1.56, 1.05, 6.63], [7.96, 8.57, 8.53], [0.2, 10.21, 3.88]]}}, "density": {"method": "The volume that VASP's r²SCAN+rVV10 gave after the learned potential's quench.", "known_error": "It was 4% from the measured density (root mean square) in 45 oxide glasses and dense films.", "g_per_cm3": 7.53}, "thermal_conductivity": {"method": "Calculated by the harmonic theory of Allen and Feldman, in r²SCAN+rVV10 without spin, by our plane-wave PAW DFT code. That relaxed the cell's atoms again at its volume, to 0.003 eV/Å, and found its force constants by perturbation theory, at 500 eV and Γ. They were interpolated to 4×4×4 wavevectors, with the long-ranged forces of the Born charges. A mode's diffusivity sums its couplings to the others by the heat flux, and we gave that sum's delta function a Gaussian's standard deviation of 1.1 meV, which is four spacings of the lower half of the modes. The modes have Bose–Einstein statistics, and the structure is frozen at every temperature. Anharmonicity, the long free paths of sound waves, any electrons' heat and a film's interfaces are left out.", "known_error": "It usually reads low, and it failed its check on films. For about 55 bulk oxide glasses at room temperature, it gave a median 0.8 of the measured value, and 0.65 to 1.1 for eight in ten. About a quarter of those were measured as diffusivities, which we multiplied by our own heat capacities. For 19 oxide and nitride films the median was 0.8 too, but that range was 0.5 to 1.6, and it predicted the changes between one laboratory's films no better than assuming none. In–Zn and In–Ga–Zn oxides read 0.45 to 0.75, and no oxide of Hf or Zr could be checked. Other temperatures are nearly unchecked, and the cold values can be much lower still, as Si₃N₄'s was at 100 K.", "at_300_k_w_per_m_k": 0.779, "along_x_y_and_z_at_300_k_w_per_m_k": [0.788, 0.713, 0.836], "by_temperature_w_per_m_k": {"100 K": 0.379, "150 K": 0.527, "200 K": 0.637, "250 K": 0.719, "300 K": 0.779, "400 K": 0.857, "500 K": 0.903, "600 K": 0.931}}, "dielectric_response": {"method": "Perturbation theory in r²SCAN+rVV10 by our DFT code, on a shifted 2×2×2 mesh, with the ions' part from the harmonic modes at Γ. One soft mode can dominate that part in a cell.", "known_error": "These weren't themselves checked against measurements. In 356 oxide cells both constants were a median 2% above those of a method in VASP, whose static constant erred by about 25% against measured oxides. That one was 1.6 to 1.8 times too high for five of nine films with much La or Zr, and only 0.4 to 0.6 of the four highest measured constants, those of Nb₂O₅, SrTa₂O₆, LaLuO₃ and a bismuth borate.", "electronic_dielectric_constant": 4.71, "static_dielectric_constant": 24.3, "mean_born_charges_e": {"O": -2.58, "Ta": 6.49, "Ti": 4.84}}, "run_times": ["r²SCAN+rVV10 relaxation, perturbation theory with a field and Allen–Feldman sums in our DFT code (103 atoms): 594 s on 16 vCPUs (AMD EPYC)."]}